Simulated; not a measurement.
{"formula": "Y3CBi", "space_group": "P4/mbm", "property": "optical response and colour of a metal", "method": {"name": "r²SCAN", "program": "dft", "known_error": "In our tests on 21 metals, its reflectance near 633 nm missed the measured one by 4 percentage points in the median, but by 19 to 28 in copper, TiN and AuAl₂, and in an earlier test by 38 in VN."}, "notes": ["The spectrum is that of independent particles, without local fields or spin–orbit coupling. The free electrons' damping isn't calculated, but taken as 0.1 eV. The transitions between bands are smeared by 0.1 eV, and their lifetimes, which would smooth peaks and dips, are left out.", "A reflectance is a flat surface's at normal incidence, and the colour is that of its mirror reflection in daylight. They and ε are means over polarisations. The film is free-standing and has that mean ε, and the sunlight is AM1.5G. The sphere is far smaller than the wavelength, and a value for a range is a mean over photon energy. The dip is the lowest clear local minimum from 390 to 750 nm, and its place is only rough.", "The lowest plasmon is taken as the first energy at which ε₁ rises through zero with an ε₂ under 2, or under 5 if that zero is sharp. The strongest peak of energy loss can lie far higher. Over 8 eV ε₁ often grazes zero, so the plasmon can be many eV wide, and another zero could have counted. Its energy hasn't been tested against measurement."], "values": {"unscreened_plasma_energy_of_free_electrons_eV": 3.77, "least_unscreened_plasma_energy_over_polarisations_eV": 3.57, "polarisation_of_plasmon_and_onset": "along c", "lowest_plasmon_eV": 14.6, "interband_onset_eV": null, "reflectance_percent": {"450 nm": 32, "550 nm": 32, "633 nm": 39, "650 nm": 42}, "permittivity_at_633_nm": {"ε1": -0.19, "ε2": 8.0}, "dip_in_reflectance": {"wavelength_nm": 500, "reflectance_percent": 29}, "interband_ε2": {"0.5 eV": 30, "0.75 eV": 29, "1 eV": 21, "1.25 eV": 21, "1.5 eV": 14, "2 eV": 7.5, "3 eV": 8.8, "5 eV": 8.0}, "plasmonic_quality_−ε1/ε2_at_633_nm": 0.02, "colour_CIELAB": {"L*": 64, "a*": 6, "b*": 1, "C*": 6}, "sunlight_absorbed_by_an_opaque_piece_percent": 52, "daylight_through_a_10_nm_film_percent": 50, "width_of_hyperbolic_range_eV": 0.0, "absorption_of_a_small_sphere_in_water_um2_per_um3": {"400 to 700 nm": 18, "700 to 1350 nm": 9.0}, "mean_interband_ε2_from_800_to_2500_nm": 24}, "structure": {"cell": {"a": 6.936, "c": 4.938}, "sites": [["Y", "2a", 0, 0, 0], ["Y", "4h", 0.2255, 0.7255, 0.5], ["C", "2b", 0, 0, 0.5], ["Bi", "2d", 0, 0.5, 0]], "relaxed_in": "r²SCAN", "starting_structure": "a calculated one from the Alexandria database"}, "ground_state": {"method": "r²SCAN", "program": "dft", "energy_above_hull_meV_per_atom": 19, "magnetic_order": "none"}, "notes_on_the_results": {"notes": ["The free electrons' plasma energy is 3.77 eV (3.6 across c and 4.1 along c). The plasmon is given for light polarised along c, where the crystal conducts best. That polarisation's ε₁ first rises through zero at 0.94 eV, but with an ε₂ of 19 that is too damped to count as a plasmon. The lowest zero that is sharp, or has little loss, is the plasmon at 14.60 eV.", "Up to 8 eV, the mean ε₂ of the transitions between bands has local peaks of 37 at 0.6 eV and 19 at 4.1 eV. For light polarised along c, the ε₂ of the transitions between bands is already over 1 at 0.3 eV, the lowest energy that is looked at, so no onset is given. A clear window, in which it stays under 1 just above the plasmon, is looked for only where the plasmon lies under 5 eV.", "At 633 nm, by axis, ε is −0.42 + 7.7i across c and 0.29 + 8.5i along c.", "Between 0.5 and 5 eV, a small sphere of it in water absorbs with its most prominent peak at 1.96 eV, where its cross-section for each volume is 23 μm² per μm³ and ε is −0.41 + 7.7i for the polarisation that absorbs most. By 5 eV that cross-section has risen further, to 65. The sphere's plasmon needs ε₁ near −3.5 and a small ε₂.", "From 0.94 eV to 1.29 eV, ε₁ is negative for one polarisation and positive for another, and that is the widest of several such stretches. But to count as hyperbolic it has to be larger in size than ε₂ in both, and no such range is 0.05 eV wide. Within that stretch it comes nearest at 1.03 eV, where ε is −7.2 + 23i across c and 1.5 + 21i along c.", "The remaining notes are on the crystal's structure and ground state.", "The crystal lies 19 meV per atom above another structure of this formula, one from OQMD in space group Cmmm."]}, "run_times": {"this_property": ["r²SCAN single point with independent-particle optics (10 atoms, 250 k-points, 153 bands, k·p interpolation between the k-points): 2.0 min on 4 vCPUs (Intel Xeon)."]}}